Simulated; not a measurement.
{"formula": "Cr3Ge", "space_group": "Pm-3n", "property": "surface energy and work function", "of": {"face": "(1 0 0)", "terminations": ["Cr, with Cr2Ge at 1.17 Å beneath it as cut", "Cr2Ge, with Cr at 1.17 Å beneath it as cut"]}, "method": {"name": "r²SCAN on a slab", "program": "dft", "known_error": "In our r²SCAN tests on four faces of Fe and Ni, work functions were 0.25 to 1.0 eV too low, and Fe's mean surface energy matched measurement; other magnets' are untested."}, "notes": ["The slab was started in the crystal's magnetic order, and no other was tried at the face.", "The surface stress is rough: in our test on one face of a metal, it went from 0.8 to 1.9 N/m with the mesh and the thickness.", "The moments are sizes, for each element's outermost atoms, however deep those lie. Each is within a sphere whose radius is about 0.4 of its atom's shortest bond, so a change in that bond at the face changes the value by that alone.", "The cut breaks 41.2 Cr–Cr (2.34 to 2.88 Å) and 27.4 Cr–Ge (2.60 to 2.63 Å) bonds per nm², for the two new faces together.", "The slab's two sides differ, so its energy and stress are their means, and any pair of numbers is in the order of the terminations.", "The slab is bare and stoichiometric. A learned potential (PET-OMat) chose its cut and starting positions, from which r²SCAN relaxed it, with its middle held. A reconstruction may have been missed, and no other thickness was tried.", "The remaining notes are on the crystal's structure and ground state.", "r²SCAN puts the magnetic metals Cr, Fe and Co too low in energy beside many of their compounds, so one that has been made can seem unstable, most of all where that element is among its competing phases.", "r²SCAN can give a metal moments that are too large, or that the real one lacks, and can choose the wrong order."], "caution": "The crystal's structure or ground state is in some doubt; see the notes after the results.", "values": {"mean_surface_energy_J_per_m2": 1.6, "work_function_eV": [3.47, 4.66], "mean_tensile_surface_stress_averaged_over_directions_N_per_m": -1.5, "outer_atoms_move_out_from_slab_middle_A": [{"Cr": 0.15}, {"Cr": {"least": -0.06, "greatest": 0.12}, "Ge": 0.21}], "moment_within_spheres_of_topmost_atoms_μB": [{"Cr": 3.55}, {"Cr": 2.98}], "their_moment_within_spheres_in_the_crystal_μB": [{"Cr": 2.05}, {"Cr": 2.05}]}, "structure": {"cell": {"a": 4.676}, "sites": [["Cr", "6c", 0.25, 0, 0.5], ["Ge", "2a", 0, 0, 0]], "relaxed_in": "r²SCAN", "starting_structure": "a calculated one from the Materials Project", "slab": {"atoms": 24, "thickness_A": 14.0, "surface_cell": {"a": 4.68, "b": 4.68, "gamma": 89.5}}}, "ground_state": {"method": "r²SCAN", "program": "dft", "energy_above_hull_meV_per_atom": 37, "magnetic_order": "antiferromagnetic"}, "notes_on_the_results": {"notes": ["Another cut of this face gives 1.57 J/m².", "The remaining notes are on the crystal's structure and ground state.", "In its magnetic order, a distortion strains the crystal by up to 0.8% and shifts atoms by up to 0.01 Å, which is averaged out in the structure that is given."]}, "run_times": {"this_property": ["The learned potential PET-OMat, first guess at the structure, which DFT may not use (8 atoms): 8 s on 4 vCPUs (Intel Xeon).", "The learned potential PET-OMat, screening and relaxations of candidate slabs, 3 runs (at most 96 atoms): from 40 s (1 face) to 2.8 min (8 faces) on 16 vCPUs (AMD EPYC), summing to 4.3 min.", "r²SCAN relaxation in a fixed cell, 6 runs (spin-polarised, cell with vacuum): from 9.3 min (24 atoms, 64 k-points, 7 steps) to 2.0 h (48 atoms, 36 k-points, 9 steps) on 16 vCPUs, summing to 6.0 h.", "r²SCAN single point, 10 runs (spin-polarised): from 3.5 min (8 atoms, 2,016 k-points) to 36 min (32 atoms, 108 k-points, cell with vacuum) on 16 vCPUs, summing to 2.3 h.", "r²SCAN single point (64 atoms, 60 k-points, spin-polarised, cell with vacuum): 38 min on 32 vCPUs (AMD EPYC).", "Together these used 153 vCPU-hours.", "These runs were for 6 cuts of its faces together."]}}